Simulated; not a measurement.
{"formula": "LiAg2PaS4", "space_group": "P2/m", "property": "relaxed structure and formation energy", "method": {"name": "r²SCAN", "program": "dft", "known_error": "On compounds of Pa to Cm in our tests, with or without rVV10, it missed over 50 measured formation enthalpies by 0.07 to 0.08 eV per atom and 147 volumes by 2.2% on average. Its competing phases and elements may have used any of our builds. Put on one zero, their energies agreed within 0.13 meV per atom in nine of ten, but about one magnetic run in fifty ended in another state."}, "notes": ["A learned potential took the relaxation's first steps, and DFT finished it. No distortion of lower symmetry was looked for, except any that an order of spins or orbitals brings, so the crystal may be unstable against one.", "The values with spin–orbit coupling rest on a further run, with no atom moved. All the others leave it out. With Pa to Cm we haven't tested the coupling's effect on the formation energy against measurement, and it can differ much between functionals and between programs.", "The hull is built from a list of measured and predicted phases of these elements, in the same method. Most of those were relaxed by a learned potential and then loosely by DFT, which in a few left the potential's cell as it was.", "In our tests the cohesive energies of 22 transition metals missed by 0.4 eV per atom on average, and a compound carries its elements' errors in proportion.", "In our tests the cohesive energies of Th to Cm missed by up to 1 eV per atom.", "A label such as Ag1 counts that element's sites, in the structure's order.", "The formation energy is relative to bcc Li, fcc Ag, tetragonal Pa and orthorhombic S₈.", "Our list of phases has no other structure of this formula, so none was compared.", "Few compounds of Pa have been made, so a missing competing phase is likelier than usual.", "Protactinium has no stable isotope, so this crystal is radioactive.", "r²SCAN puts Cu's and Ag's filled d levels too high, so such a compound's gap is typically 0.6 to 1.1 eV too narrow, and can close.", "With spin–orbit coupling a gap in r²SCAN is usually too narrow, so it needn't be nearer the real one than the gap without."], "values": {"formation_energy_eV_per_atom": -1.113, "energy_above_hull_meV_per_atom": 22, "cohesive_energy_eV_per_atom": 4.3, "band_gap_eV": 0.75, "gap_is_direct": true, "least_direct_gap_eV": 0.75, "density_g_per_cm3": 5.98, "volume_Å3_per_atom": 20.21, "magnetic_order": "none", "formation_energy_with_spin_orbit_eV_per_atom": -1.116, "band_gap_with_spin_orbit_eV": 0.54, "least_direct_gap_with_spin_orbit_eV": 0.54, "dimensions_of_bonding": 3, "is_polar": false, "nearest_neighbours_Å": {"Li–S": 2.54, "Pa–S": 2.57, "Ag–S": 2.6}, "neighbours": {"Li": "6 S (2 at 2.54 and 4 at 2.76 Å) [LiS₆ octahedron, angles 85 to 95°]", "Ag1": "6 S (2 at 2.60 and 4 at 2.90 Å) [AgS₆ octahedron, uneven bonds]", "Ag2": "6 S (2 at 2.64 and 4 at 2.84 Å) [AgS₆ octahedron]", "Pa": "6 S (2 at 2.57 and 4 at 2.71 Å) [PaS₆ octahedron, angles 82 to 98°]", "S1": "1 Li at 2.54 Å, 3 Ag (1 at 2.64 and 2 at 2.90 Å) and 2 Pa at 2.71 Å", "S2": "1 Pa at 2.57 Å, 3 Ag (1 at 2.60 and 2 at 2.84 Å) and 2 Li at 2.76 Å"}, "shortest_distances_of_other_pairs_Å": {"Li–Ag": 3.76, "Ag–Pa": 3.76, "Li–Pa": 3.86, "Ag–Ag": 3.86}, "lowest_mixture_of_other_formulas": [{"formula": "AgPaS3", "space_group": "Cmcm", "share_of_atoms": 0.417, "formation_energy_eV_per_atom": -1.292, "structure_is_from": "our own calculations"}, {"formula": "Li3PaS4", "space_group": "P2/c", "share_of_atoms": 0.333, "formation_energy_eV_per_atom": -1.694, "structure_is_from": "Alexandria"}, {"formula": "Ag2S", "space_group": "Cmcm", "share_of_atoms": 0.25, "formation_energy_eV_per_atom": -0.125, "structure_is_from": "the Materials Project"}], "energy_above_that_mixture_meV_per_atom": 22}, "structure": {"cell": {"a": 6.327, "b": 4.078, "c": 6.548, "beta": 106.85}, "sites": [["Li", "1a", 0, 0, 0], ["Ag", "1e", 0.5, 0.5, 0], ["Ag", "1g", 0.5, 0, 0.5], ["Pa", "1f", 0, 0.5, 0.5], ["S", "2m", 0.2266, 0, 0.7367], ["S", "2n", 0.2404, 0.5, 0.2432]], "relaxed_in": "r²SCAN", "before_relaxation": {"source": "a calculated one from the Alexandria database", "space_group": "P2/m", "cell": {"a": 6.298, "b": 4.103, "c": 6.597, "beta": 106.2}, "sites": [["Li", "1a", 0, 0, 0], ["Ag", "1e", 0.5, 0.5, 0], ["Ag", "1g", 0.5, 0, 0.5], ["Pa", "1f", 0, 0.5, 0.5], ["S", "2m", 0.2238, 0, 0.7321], ["S", "2n", 0.2392, 0.5, 0.2397]]}}, "notes_on_the_results": {"notes": ["Through its 6 S, Li shares edges with 2 Li, 6 Ag and 4 Pa, and corners with 6 Ag. Through its 6 S, Ag1 shares edges with 4 Li, 6 Ag and 2 Pa, and corners with 6 Pa. Through its 6 S, Ag2 shares edges with 2 Li, 6 Ag and 4 Pa, and corners with 6 Li. Through its 6 S, Pa shares edges with 4 Li, 6 Ag and 2 Pa, and corners with 6 Ag.", "No moments survive from a start with parallel spins.", "The band gap is direct, at the zone-boundary point k = (0.5, 0.5, −0.5). Here k is in the reciprocal axes of the conventional cell.", "Spin–orbit coupling changes the gap by at most a third, and on average narrows the direct gaps by under a third of the least one, so the bands are taken not to be inverted by it."]}, "run_times": {"relaxation_and_ground_state": ["The learned potential PET-MAD, first guess at the structure, which DFT may not use (8 atoms): 12 s on 4 vCPUs (AMD EPYC).", "r²SCAN single point, 4 runs (8 atoms): from 15 s (72 k-points) to 31 s (240 k-points) on 4 vCPUs (Intel Xeon), summing to 88 s.", "r²SCAN relaxation (8 atoms, 120 k-points, 7 steps): 12 s on 16 vCPUs (Intel Xeon).", "r²SCAN single point with band energies (8 atoms, 128 k-points, bands at 237 k-points): 11 s on 16 vCPUs (Intel Xeon).", "r²SCAN single point with band energies (8 atoms, 128 k-points, bands at 5 k-points): 21 s on 4 vCPUs (Intel Xeon).", "r²SCAN+SOC single point with band energies, 2 runs (8 atoms, 72 k-points): 10 s (bands at 12 k-points) and 17 s (with a search for the band edges over many further k-points) on 16 vCPUs (Intel Xeon).", "Together these used 21 vCPU-minutes."]}}